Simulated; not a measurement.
{"material": "amorphous Si₆₄B₃₀Ge₆ oxide", "nominal_atomic_percent": {"B": 10.53, "Ge": 2.11, "O": 64.91, "Si": 22.46}, "how_its_cells_were_made": "The learned potential PET-MAD-S 1.6 cooled 6 melts of about 98 atoms (starting temperature 4400 to 4500 K) at 120 K/ps, with its pressure corrected to DFT's, to 45% of their starting temperature, and then to 300 K in a few ps. VASP, in r²SCAN+rVV10 without spin, then relaxed each glass's atoms and volume at 0 K. Springs kept the hot anions from pairing. So fast a quench leaves more disorder than a real glass has, and the composition may really crystallise or unmix.", "caution": "Some of these results are doubtful; see the notes after them.", "cell": "Number 1 of 6. One cell's values scatter about the glass's.", "atoms_in_the_cell": {"B": 10, "Ge": 2, "O": 63, "Si": 22}, "structure": {"method": "A learned potential's quench, last relaxed in r²SCAN+rVV10 by our DFT code.", "cubic_cell_side_angstrom": 11.189, "positions_angstrom": {"B": [[9.42, 2.85, 8.66], [2.73, 9.52, 3.49], [6.0, 6.52, 1.17], [9.73, 10.48, 5.57], [3.88, 5.3, 9.87], [7.51, 5.86, 5.08], [10.05, 3.61, 11.05], [10.92, 8.29, 10.64], [6.84, 10.18, 1.76], [5.28, 9.94, 3.76]], "Ge": [[3.37, 3.57, 1.03], [0.68, 1.77, 1.25]], "O": [[8.17, 5.95, 9.36], [5.26, 7.62, 0.9], [7.42, 4.1, 2.67], [2.4, 7.34, 6.18], [6.35, 9.22, 7.46], [5.35, 3.26, 6.81], [10.31, 10.98, 6.71], [0.54, 0.31, 0.31], [9.15, 4.56, 0.24], [9.75, 0.03, 4.42], [11.1, 4.83, 5.72], [1.71, 0.64, 6.6], [1.13, 5.96, 3.65], [7.21, 1.69, 11.16], [1.24, 3.18, 7.21], [2.93, 4.4, 2.5], [3.22, 2.49, 5.47], [0.4, 0.4, 8.85], [9.79, 3.28, 7.42], [9.1, 2.46, 3.63], [3.08, 8.76, 11.17], [5.44, 2.37, 9.46], [2.18, 9.52, 4.74], [8.31, 2.06, 8.78], [0.53, 8.13, 0.53], [3.19, 4.67, 10.88], [4.97, 2.85, 0.92], [5.18, 3.72, 4.09], [11.01, 2.23, 5.31], [2.49, 6.81, 1.56], [10.17, 7.26, 10.18], [10.84, 9.48, 9.99], [7.98, 8.55, 9.35], [9.96, 4.99, 3.32], [4.15, 6.64, 9.91], [5.4, 5.52, 1.93], [5.35, 9.01, 9.84], [1.93, 9.23, 2.43], [9.38, 0.4, 10.43], [3.6, 6.64, 3.91], [5.66, 9.66, 5.01], [10.18, 3.19, 9.75], [10.36, 7.14, 4.96], [0.26, 1.35, 2.88], [7.41, 9.99, 0.7], [7.03, 11.0, 9.24], [6.64, 4.26, 10.65], [6.29, 10.4, 2.92], [9.11, 9.27, 5.62], [4.26, 4.62, 8.75], [6.45, 6.0, 4.23], [2.34, 2.18, 1.01], [3.68, 5.01, 5.9], [7.87, 6.94, 5.8], [7.28, 6.41, 0.68], [4.04, 9.84, 3.22], [10.84, 3.11, 0.85], [8.19, 4.64, 5.1], [3.77, 9.51, 6.86], [1.14, 9.43, 7.22], [3.37, 2.12, 8.07], [9.63, 7.46, 7.59], [4.99, 7.35, 6.1]], "Si": [[7.96, 0.94, 9.92], [3.68, 6.57, 5.54], [10.34, 1.5, 4.04], [4.63, 3.11, 8.28], [11.04, 3.4, 6.43], [9.28, 7.72, 6.02], [10.93, 5.73, 4.41], [6.68, 9.45, 9.04], [2.02, 8.29, 1.11], [4.46, 8.01, 10.73], [6.05, 2.79, 10.9], [6.06, 4.78, 3.22], [4.4, 3.61, 5.52], [8.7, 4.01, 3.66], [2.35, 8.97, 6.26], [8.98, 7.33, 9.07], [7.85, 5.3, 10.82], [0.59, 10.96, 7.37], [5.21, 8.93, 6.39], [2.37, 2.09, 6.81], [10.88, 11.06, 10.21], [2.55, 5.93, 2.89]]}}, "density": {"method": "The volume that VASP's r²SCAN+rVV10 gave after the learned potential's quench.", "known_error": "It was 4% from the measured density (root mean square) in 45 oxide glasses and dense films.", "g_per_cm3": 2.23}, "thermal_conductivity": {"method": "Calculated by the harmonic theory of Allen and Feldman, in r²SCAN+rVV10 without spin, by our plane-wave PAW DFT code. That relaxed the cell's atoms again at its volume, to 0.003 eV/Å, and found its force constants by perturbation theory, at 500 eV and Γ. They were interpolated to 4×4×4 wavevectors, with the long-ranged forces of the Born charges. A mode's diffusivity sums its couplings to the others by the heat flux, and we gave that sum's delta function a Gaussian's standard deviation of 1.7 meV, which is four spacings of the lower half of the modes. The modes have Bose–Einstein statistics, and the structure is frozen at every temperature. Anharmonicity, the long free paths of sound waves, any electrons' heat and a film's interfaces are left out.", "known_error": "It usually reads low, and it failed its check on films. For about 55 bulk oxide glasses at room temperature, it gave a median 0.8 of the measured value, and 0.65 to 1.1 for eight in ten. About a quarter of those were measured as diffusivities, which we multiplied by our own heat capacities. For 19 oxide and nitride films the median was 0.8 too, but that range was 0.5 to 1.6, and it predicted the changes between one laboratory's films no better than assuming none. In–Zn and In–Ga–Zn oxides read 0.45 to 0.75, and no oxide of Hf or Zr could be checked. Other temperatures are nearly unchecked, and the cold values can be much lower still, as Si₃N₄'s was at 100 K.", "at_300_k_w_per_m_k": 0.741, "along_x_y_and_z_at_300_k_w_per_m_k": [0.738, 0.695, 0.789], "by_temperature_w_per_m_k": {"100 K": 0.39, "150 K": 0.525, "200 K": 0.619, "250 K": 0.688, "300 K": 0.741, "400 K": 0.816, "500 K": 0.867, "600 K": 0.901}}, "dielectric_response": {"method": "Perturbation theory in r²SCAN+rVV10 by our DFT code, on a shifted 2×2×2 mesh, with the ions' part from the harmonic modes at Γ. One soft mode can dominate that part in a cell.", "known_error": "These weren't themselves checked against measurements. In 356 oxide cells both constants were a median 2% above those of a method in VASP, whose static constant erred by about 25% against measured oxides. That one was 1.6 to 1.8 times too high for five of nine films with much La or Zr, and only 0.4 to 0.6 of the four highest measured constants, those of Nb₂O₅, SrTa₂O₆, LaLuO₃ and a bismuth borate.", "electronic_dielectric_constant": 2.17, "static_dielectric_constant": 3.82, "mean_born_charges_e": {"B": 2.19, "Ge": 3.33, "O": -1.58, "Si": 3.22}}, "notes_on_the_results": {"caution": ["In this cell, as last relaxed in r²SCAN+rVV10 by our DFT code, boron has only two neighbours within 2 Å at 1 of 10 sites. The learned potential's fast quench often leaves such atoms, which a real glass needn't have. In r²SCAN+rVV10, cells with them typically have a harmonic mode at 1,800 to 2,100 cm⁻¹, which cells without them lack."]}, "run_times": ["r²SCAN+rVV10 relaxation, perturbation theory with a field and Allen–Feldman sums in our DFT code (97 atoms): 393 s on 16 vCPUs (AMD EPYC)."]}